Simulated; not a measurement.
{"formula": "LaVO4", "space_group": "P2_1/c", "property": "the band gap in LAK, TASK, mTASK or HLE17, semilocal stand-ins for a hybrid", "method": {"name": "a meta-GGA made for gaps, starting from the crystal as relaxed in r²SCAN", "program": "VASP 6.6.1", "settings": {"functional": "TASK"}, "run_in": "TASK", "in_general": "Each meta-GGA is self-consistent on the ground state's structure and magnetic order, without spin–orbit coupling. In our tests against measured gaps, mean errors for s–p semiconductors and wide-gap insulators were: TASK +0.1 and −0.5 eV, mTASK +0.4 and +0.5, LAK −0.2 and −2.4, HLE17 −0.3 and −1.7, and r²SCAN −0.6 and −2.5. All were low for oxides with empty d shells, and TASK averaged −0.7 in oxides and fluorides. VASP gives the levels, and our own scripts find the band edges. Any check in GPAW calls Libxc through a wrapper of our own for LAK and HLE17, and makes some of its PAW files afresh."}, "values": {"band_gap_in_TASK_in_eV": 4.31, "excess_of_the_least_direct_gap_over_the_band_gap_in_TASK_in_eV": 0.07}, "structure": {"cell": {"a": 6.724, "b": 7.29, "c": 8.4, "beta": 125.73}, "sites": [["La", "4e", 0.1756, 0.1564, 0.2781], ["V", "4e", 0.3138, 0.6649, 0.1988], ["O", "4e", 0.1116, 0.6562, 0.6141], ["O", "4e", 0.1814, 0.0016, 0.7541], ["O", "4e", 0.3424, 0.6054, 0.0181], ["O", "4e", 0.391, 0.2202, 0.1183]], "relaxed_in": "r²SCAN", "starting_structure": "a measured one from the Crystallography Open Database"}, "notes_on_the_results": {"notes": ["Band gap in TASK, by VASP, on the structure that r²SCAN gave: 4.31 eV, indirect, from the zone-boundary point k = (0.5, 0, 0) to a point near k = (0.5, 0.33, 0). At their nearest, the two edges' k-points lie 0.29 Å⁻¹ apart. The least direct gap is 4.38 eV, at a point near k = (0.5, 0.09, 0). Here k is in the reciprocal axes of the conventional cell.", "Band gap in r²SCAN itself, by our DFT code in the ground state: 3.94 eV, indirect, from the zone-boundary point k = (0.5, 0, 0) to a point near k = (0.5, 0.38, 0)."]}, "run_times": {"this_calculation": ["VASP, TASK ground state and band-edge search (24 atoms, 36 k-points): 54 min on 16 vCPUs (AMD EPYC)."]}}